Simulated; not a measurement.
{"series": "Permittivity and gap: perovskite SrTiO₃ with 4 Ca for Sr in 8 formula units, with its cations in a quasi-random order, as a (001) film under biaxial strain", "what_changes": "the strain", "about": "These values are gathered from the members' own records, and the series may have further members that aren't given here. A pair of members is compared in the methods that have both. The methods disagree on it if two put it in opposite orders, each by more than any stated margin, and it's otherwise too close to tell if one is within that margin. Signs are counted likewise. A percentage is null where the mean size is within the margin. Agreement between methods doesn't show that they're right.", "quantities": [{"quantity": "1000 over the static permittivity normal to the film", "methods_and_checks": ["DFT in VASP at 0 K, in small ordered cells, from structures that the learned potential PET-MAD proposed. Each functional has its own relaxations. A ferroelectric cell's permittivity is that of one frozen domain. So a dopant or strain that makes it more polar can lower it here, and yet raise it at room temperature, by bringing the Curie point nearer. No such permittivity has a check against measurements. Of the checks against measurements that bear on such cells, r²SCAN+rVV10 passed 2 and missed 4, as the members' records say. It missed the check of changes with doping and alloying. A doped cell is one arrangement in one shape of cell, either of which can decide the sign of a change. Undoped SrTiO₃ is slightly ferroelectric here in r²SCAN+rVV10 and PBEsol, but not in the LDA, so a change that undoes this can raise its permittivity. The real crystal isn't polar even when cold, because of its ions' quantum motion, which is left out here."], "members": [{"member": "−3%", "note": "As the cell repeats, its added Ca atoms form an endless network of sites under 4 Å apart. Its own record lists a doubt."}, {"member": "−2%", "note": "As the cell repeats, its added Ca atoms form an endless network of sites under 4 Å apart. Its own record lists a doubt."}, {"member": "−1%", "note": "As the cell repeats, its added Ca atoms form an endless network of sites under 4 Å apart. Its own record lists a doubt."}, {"member": "0%", "note": "As the cell repeats, its added Ca atoms form an endless network of sites under 4 Å apart. Its own record lists a doubt."}, {"member": "+1%", "note": "As the cell repeats, its added Ca atoms form an endless network of sites under 4 Å apart. Its own record lists a doubt."}, {"member": "+2%", "note": "As the cell repeats, its added Ca atoms form an endless network of sites under 4 Å apart. Its own record lists a doubt."}, {"member": "+3%", "note": "As the cell repeats, its added Ca atoms form an endless network of sites under 4 Å apart. Its own record lists a doubt."}]}, {"quantity": "1000 over the mean static permittivity", "methods_and_checks": ["DFT in VASP at 0 K, in small ordered cells, from structures that the learned potential PET-MAD proposed. Each functional has its own relaxations. A ferroelectric cell's permittivity is that of one frozen domain. So a dopant or strain that makes it more polar can lower it here, and yet raise it at room temperature, by bringing the Curie point nearer. No such permittivity has a check against measurements. Of the checks against measurements that bear on such cells, r²SCAN+rVV10 passed 2 and missed 4, as the members' records say. It missed the check of changes with doping and alloying. A doped cell is one arrangement in one shape of cell, either of which can decide the sign of a change. Undoped SrTiO₃ is slightly ferroelectric here in r²SCAN+rVV10 and PBEsol, but not in the LDA, so a change that undoes this can raise its permittivity. The real crystal isn't polar even when cold, because of its ions' quantum motion, which is left out here."], "members": [{"member": "−3%", "note": "As the cell repeats, its added Ca atoms form an endless network of sites under 4 Å apart. Its own record lists a doubt."}, {"member": "−2%", "note": "As the cell repeats, its added Ca atoms form an endless network of sites under 4 Å apart. Its own record lists a doubt."}, {"member": "−1%", "note": "As the cell repeats, its added Ca atoms form an endless network of sites under 4 Å apart. Its own record lists a doubt."}, {"member": "0%", "note": "As the cell repeats, its added Ca atoms form an endless network of sites under 4 Å apart. Its own record lists a doubt."}, {"member": "+1%", "note": "As the cell repeats, its added Ca atoms form an endless network of sites under 4 Å apart. Its own record lists a doubt."}, {"member": "+2%", "note": "As the cell repeats, its added Ca atoms form an endless network of sites under 4 Å apart. Its own record lists a doubt."}, {"member": "+3%", "note": "As the cell repeats, its added Ca atoms form an endless network of sites under 4 Å apart. Its own record lists a doubt."}]}, {"quantity": "the permittivity between fields of ±1 MV/cm normal to the film", "methods_and_checks": ["DFT in VASP at 0 K, in small ordered cells, from structures that the learned potential PET-MAD proposed. Each functional has its own relaxations. Of the checks against measurements that bear on such cells, r²SCAN+rVV10 passed none and missed 1, as the members' records say. A doped cell is one arrangement in one shape of cell, either of which can decide the sign of a change."], "members": [{"member": "−3%", "note": "As the cell repeats, its added Ca atoms form an endless network of sites under 4 Å apart. Its own record lists a doubt."}, {"member": "−2%", "note": "As the cell repeats, its added Ca atoms form an endless network of sites under 4 Å apart. Its own record lists a doubt."}, {"member": "−1%", "note": "As the cell repeats, its added Ca atoms form an endless network of sites under 4 Å apart. The field switches it in r²SCAN+rVV10 and the LDA. Its own record lists a doubt."}, {"member": "0%", "note": "As the cell repeats, its added Ca atoms form an endless network of sites under 4 Å apart. Its own record lists a doubt."}, {"member": "+1%", "note": "As the cell repeats, its added Ca atoms form an endless network of sites under 4 Å apart. Its own record lists a doubt."}, {"member": "+2%", "note": "As the cell repeats, its added Ca atoms form an endless network of sites under 4 Å apart. Its own record lists a doubt."}, {"member": "+3%", "note": "As the cell repeats, its added Ca atoms form an endless network of sites under 4 Å apart. Its own record lists a doubt."}]}, {"quantity": "the gap, in eV", "methods_and_checks": ["DFT in VASP at 0 K, in small ordered cells, from structures that the learned potential PET-MAD proposed. Each functional has its own relaxations, but for the hybrids and any G₀W₀, which are on the r²SCAN+rVV10 structures. Of the checks against measurements that bear on such cells, HSE06 passed 1 and missed none, as the members' records say. A doped cell is one arrangement in one shape of cell, either of which can decide the sign of a change."], "members": [{"member": "−3%", "note": "As the cell repeats, its added Ca atoms form an endless network of sites under 4 Å apart. Its own record lists a doubt.", "r²SCAN+rVV10": 2.62, "PBEsol": 2.18, "LDA": 2.29, "HSE06": 3.81, "dielectric-dependent hybrid": 3.91}, {"member": "−2%", "note": "As the cell repeats, its added Ca atoms form an endless network of sites under 4 Å apart. Its own record lists a doubt.", "r²SCAN+rVV10": 2.54, "PBEsol": 2.11, "LDA": 2.19, "HSE06": 3.7, "dielectric-dependent hybrid": 3.77}, {"member": "−1%", "note": "As the cell repeats, its added Ca atoms form an endless network of sites under 4 Å apart. Its own record lists a doubt.", "r²SCAN+rVV10": 2.57, "PBEsol": 2.16, "LDA": 2.17, "HSE06": 3.71, "dielectric-dependent hybrid": 3.66}, {"member": "0%", "note": "As the cell repeats, its added Ca atoms form an endless network of sites under 4 Å apart. Its own record lists a doubt.", "r²SCAN+rVV10": 2.45, "PBEsol": 2.11, "LDA": 2.08, "HSE06": 3.59, "dielectric-dependent hybrid": 3.57}, {"member": "+1%", "note": "As the cell repeats, its added Ca atoms form an endless network of sites under 4 Å apart. Its own record lists a doubt.", "r²SCAN+rVV10": 2.52, "PBEsol": 2.19, "LDA": 2.11, "HSE06": 3.67, "dielectric-dependent hybrid": 3.69}, {"member": "+2%", "note": "As the cell repeats, its added Ca atoms form an endless network of sites under 4 Å apart. Its own record lists a doubt.", "r²SCAN+rVV10": 2.67, "PBEsol": 2.34, "LDA": 2.23, "HSE06": 3.83, "dielectric-dependent hybrid": 3.9}, {"member": "+3%", "note": "As the cell repeats, its added Ca atoms form an endless network of sites under 4 Å apart. Its own record lists a doubt.", "r²SCAN+rVV10": 2.86, "PBEsol": 2.52, "LDA": 2.4, "HSE06": 4.02, "dielectric-dependent hybrid": 4.15}], "agreement": {"margin": 0.02, "all methods": {"on_each_member's_sign": {"agree": 7, "disagree": 0}, "on_each_pair's_order": {"agree": 14, "disagree": 4, "too_close_to_tell": 3}}, "PBEsol against r²SCAN+rVV10": {"on_each_member's_sign": {"agree": 7, "disagree": 0}, "on_each_pair's_order": {"agree": 16, "disagree": 1, "too_close_to_tell": 4}, "mean_difference": -0.374, "mean_absolute_difference_as_percent_of_the_mean_size": 14.4, "mean_absolute_difference_in_changes_between_members_as_percent_of_their_mean_size": 37.3}, "LDA against r²SCAN+rVV10": {"on_each_member's_sign": {"agree": 7, "disagree": 0}, "on_each_pair's_order": {"agree": 18, "disagree": 1, "too_close_to_tell": 2}, "mean_difference": -0.394, "mean_absolute_difference_as_percent_of_the_mean_size": 15.1, "mean_absolute_difference_in_changes_between_members_as_percent_of_their_mean_size": 37.9}, "HSE06 against r²SCAN+rVV10": {"on_each_member's_sign": {"agree": 7, "disagree": 0}, "on_each_pair's_order": {"agree": 18, "disagree": 0, "too_close_to_tell": 3}, "mean_difference": 1.16, "mean_absolute_difference_as_percent_of_the_mean_size": 44.4}, "dielectric-dependent hybrid against r²SCAN+rVV10": {"on_each_member's_sign": {"agree": 7, "disagree": 0}, "on_each_pair's_order": {"agree": 17, "disagree": 2, "too_close_to_tell": 2}, "mean_difference": 1.2, "mean_absolute_difference_as_percent_of_the_mean_size": 46.2, "mean_absolute_difference_in_changes_between_members_as_percent_of_their_mean_size": 62.1}}}]}